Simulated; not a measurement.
{"formula": "Y4CoAu3", "space_group": "P4/mmm", "property": "magnetic ground state among collinear orders", "method": {"name": "r²SCAN", "program": "dft", "known_error": "On metals of V to Ni other than oxides and halides in our tests, it told rightly whether a magnet has a net moment or is an antiferromagnet in 82 of 96, made strong magnets' net moments 14% too large on average, and gave moments to 13 of 22 that have no magnetic order. Its competing phases and elements may have used any of our builds. Put on one zero, their energies agreed within 0.13 meV per atom in nine of ten, but about one magnetic run in fifty ended in another state."}, "notes": ["The moments are spins alone, and a site's is that within a sphere whose radius is about 0.4 of its atom's shortest bond.", "A label such as Y1 counts that element's sites, in the structure's order.", "The values with spin–orbit coupling rest on a further run, with no atom moved and the spins started along c. All the others leave it out.", "The polarisation is averaged over about 0.1 eV.", "Moments that are too large can reverse the polarisation's sign, as they do in iron.", "r²SCAN puts the magnetic metals Cr, Fe and Co too low in energy beside many of their compounds, so one that has been made can seem unstable, most of all where that element is among its competing phases.", "In our tests r²SCAN made most magnetic metals' net moments too large, a few by over half. A weak moment can be several times too large, and even a large one may not be real."], "caution": "Some of these results are doubtful; see the notes after them.", "values": {"magnetic_order": "ferromagnetic", "kind_of_order_is_decided_in_this_method": true, "net_moment_μB_per_formula_unit": 0.94, "magnetisation_T": 0.061, "site_moments_μB": {"Y1": -0.14, "Co": 1.62}, "spin_polarisation_at_fermi_level_percent": 8, "with_spin_orbit": {"sizes_of_spin_moments_μB": {"Y": {"from": 0.01, "to": 0.15}, "Co": 1.62}, "net_spin_moment_μB_per_formula_unit": 0.91}, "without_it_on_the_same_k_points": {"sizes_of_spin_moments_μB": {"Y": {"from": 0.01, "to": 0.15}, "Co": 1.61}, "net_spin_moment_μB_per_formula_unit": 0.85}, "list_of_orders": [{"order": "parallel spins", "energy_meV_per_magnetic_atom": 0}, {"order": "spins opposed in none of the Co–Co pairs at 3.54 Å, none at 5.01 Å and half at 14.18 Å", "energy_meV_per_magnetic_atom": 7.7}, {"order": "spins opposed in none of the Co–Co pairs at 3.54 Å, none at 5.01 Å and all at 14.18 Å", "energy_meV_per_magnetic_atom": 17.7}, {"order": "spins opposed in half of the Co–Co pairs at 3.54 Å, all at 5.01 Å and none at 14.18 Å", "energy_meV_per_magnetic_atom": 91}, {"order": "spins opposed in all of the Co–Co pairs at 3.54 Å, none at 5.01 Å and none at 14.18 Å", "energy_meV_per_magnetic_atom": 186}]}, "structure": {"cell": {"a": 3.541, "c": 14.195}, "sites": [["Y", "2g", 0, 0, 0.1163], ["Y", "2g", 0, 0, 0.372], ["Co", "1c", 0.5, 0.5, 0], ["Au", "1d", 0.5, 0.5, 0.5], ["Au", "2h", 0.5, 0.5, 0.2434]], "relaxed_in": "r²SCAN", "starting_structure": "a calculated one from the Alexandria database"}, "ground_state": {"method": "r²SCAN", "program": "dft", "energy_above_hull_meV_per_atom": 46}, "notes_on_the_results": {"notes": ["By their coarse meshes of k-points, the list's energies can be several meV off.", "This is the lowest state found from nine collinear starts. The list's distances and energies, per Co, are from rougher runs with fewer k-points, on the structure relaxed from parallel spins. With the two compared states relaxed and with the full k-points, the best other state of short period (spins opposed in none of the pairs at 3.54 Å, none at 5.01 Å and all at 14.18 Å) lies 9.9 meV per Co higher. An order that turns over less often, as with two layers up and two down, or unevenly, as with one spin in four, lies closer to parallel spins, at +6.8 meV per Co with the full k-points, but isn't counted as the best other state. The list leaves out further states, from +118 up."]}}